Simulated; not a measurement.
{"formula": "CdZn3Se4", "space_group": "P-43m", "property": "barrier to an ion's migration", "of": {"ion": "Zn", "charge": 2, "mechanism": "vacancy", "path": "the easiest"}, "method": {"name": "r²SCAN in a supercell, on paths from nudged elastic bands in the learned potential PET-MAD", "program": "The DFT code, with UPET 0.3.1 and ASE 3.30 for the paths", "known_error": "For doubly charged ions in crystals without moments we have compared only four barriers with measurements, which plain r²SCAN missed by 0.1 to 0.3 eV, three of them too low."}, "notes": ["The barrier is the least energy, above the lowest form of one isolated vacancy, at which the hops that were found join into an endless path. The energy to make the vacancy, its binding to other defects, and zero-point motion are left out.", "The supercell has 64 atoms and repeats every 11.6 Å, with the crystal's lattice held. The vacancy is made by removing Zn²⁺, against a uniform background charge, so no polaron goes with it.", "The potential's own figures and the size corrections come from structures that the learned potential PET-MAD relaxed and DFT didn't. The potential was trained on r²SCAN, and has no notion of charge.", "Each energy has its own size correction, for the strain between the defect and its periodic copies, which the potential finds in a cell of 256 atoms. By a sum over point charges, the charge's interaction with its copies makes the barrier too high by about 0.4 eV divided by the static permittivity, which wasn't calculated.", "The search follows a limited number of forms and hops, and can miss a lower path.", "Fixed settings of the search for hops, unless a run says otherwise: BFGS relaxes the defect's forms to 0.015 eV/Å or for 150 steps, whichever comes first. Each hop is first relaxed halfway along, in up to 5 of the roomiest ways past the atoms in between. Only hops that may bear on a barrier, and a few more, get a band, by one of those ways. Another way gets one only if its middle lies below that band's top, so a lower way can be missed. A band starts with 5 to 9 images between its ends, and has springs of 1 eV/Å² and the improved tangent. FIRE moves it to 0.3 eV/Å or for 25 steps, and then, with its top image climbing and looser limits for the others, to 0.04 eV/Å or for 80 steps. A band that passes a resting place is split there. A top image that hasn't settled is then moved on its own, by BFGS. A hop is given up if its ends relax to other places, if over 0.12 eV/Å is left on its top image, or if an atom jumps over 2.2 Å between images. In a larger cell BFGS relaxes each form and saddle to 0.01 eV/Å or for 110 steps, with a saddle kept from moving along its band. Any band still running 120 minutes into the search is stopped, and so is any relaxation at 180 minutes.", "Fixed settings of DFT's correction of a hop: it takes up to 10 quasi-Newton steps, which start from the potential's force constants and move no atom over 0.2 Å. They end once the next is predicted to change the energy by under 0.02 eV, or 0.06 after the last that is allowed, and that change is added. A saddle whose first forces reach 0.15 eV/Å (rms) is also tested by a step off it, if any step is left.", "The remaining notes are on the crystal's structure and ground state.", "The gap in r²SCAN is typically 20 to 30% too narrow, by our tests."], "caution": "The crystal's structure or ground state is in some doubt; see the notes after the results.", "values": {"barrier_eV": 1.25, "path_crosses_the_crystal": "in all three directions", "hops_calculated_in_DFT": [{"between": "two Zn sites", "length_Å": 4.09, "direction": "along ⟨110⟩", "saddle_above_the_lowest_form_eV": 1.25}, {"between": "two Zn sites", "length_Å": 5.78, "direction": "along ⟨100⟩", "saddle_above_the_lowest_form_eV": 1.33}], "neighbours_of_the_moving_ion": {"at_the_limiting_saddle": "3 Se at 2.28 to 2.47 Å and 1 Zn at 3.06 Å", "nearest_other_atom_there": "Se at 3.60 Å", "nearest_Se_there_had_they_not_moved": "1.94 to 2.52 Å", "nearest_Se_when_it_is_on_its_lattice_site": "4 at 2.47 Å"}, "size_correction_in_the_barrier_eV": 0.01, "by_the_learned_potential_alone": {"barrier_eV": 1.25, "energies_along_the_limiting_hop_without_size_correction_eV": [0.0, 0.21, 0.67, 1.04, 1.16, 1.2, 1.24, 1.09, 0.52, 0.15, 0.0], "limiting_hop_bows_by_Å": 1.0}}, "structure": {"cell": {"a": 5.783}, "sites": [["Cd", "1a", 0, 0, 0], ["Zn", "3c", 0, 0.5, 0.5], ["Se", "4e", 0.2615, 0.2615, 0.2615]], "relaxed_in": "r²SCAN", "starting_structure": "a calculated one from the Materials Project"}, "ground_state": {"method": "r²SCAN", "program": "dft", "energy_above_hull_meV_per_atom": 14, "magnetic_order": "none"}, "notes_on_the_results": {"notes": ["For the vacancy, DFT's energy is that of a structure which the potential relaxed and DFT didn't, since DFT's forces on it were already small.", "On the potential's vacancy and saddle, r²SCAN found forces of 0.07 eV/Å (rms). Relaxing the saddle in r²SCAN moved atoms by up to 0.08 Å. That took 1 step for the saddle.", "Of 3 candidate hops, the potential has a finished band for 2. Those with no finished band include one of 5.78 Å along ⟨100⟩, whose roughly relaxed middle lies at 2.13 eV.", "In the supercell the potential has 1.24 eV for the saddle that limits its own easiest path, and on the same structures, with no atom moved, a second potential, PET-OMat, has 1.27 eV.", "The remaining notes are on the crystal's structure and ground state.", "Learned potentials relaxed some other structures of this formula and put them higher, and DFT didn't calculate them, so one may still be lower."]}, "run_times": {"this_property": ["The learned potential PET-MAD, relaxations and nudged elastic bands for a vacancy's hops, then single points of the smaller cell in PET-OMat (63 atoms, at least 2 paths, minima and saddles relaxed again with 255 atoms): 4.2 min on 16 vCPUs (AMD EPYC).", "The learned potential PET-MAD, finite-difference Hessian to precondition DFT's steps, 3 runs (63 atoms): 43 to 51 s each on 4 vCPUs (AMD EPYC), summing to 2.3 min.", "r²SCAN single point, 5 runs (63 atoms, 1 k-point, charged cell): 41 to 52 s each on 4 vCPUs (AMD EPYC), summing to 3.9 min.", "Together these used 92 vCPU-minutes."]}}